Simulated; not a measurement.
{"material": "A free film of monoclinic (P2₁/c) Hf0.5Zr0.5O2 with (011) faces, 8 layers of cations thick, at its crystal's own lattice, with 2 × (H2O taken up) on each face of the cell", "series": ["A free film of monoclinic (P2₁/c) Hf0.5Zr0.5O2 with (011) faces, 8 layers of cations thick, at its crystal's own lattice, with both faces ended alike. What changes is the ending.", "A free film of a compound in the phase monoclinic (P2₁/c) with (011) faces, 8 layers of cations thick, at its crystal's own lattice, with 2 × (H2O taken up) on each face of the cell. What changes is the compound.", "A free film of monoclinic (P2₁/c) Hf0.5Zr0.5O2 with (011) faces, 8 layers of cations thick, at its crystal's own lattice, with n × (H2O taken up) on each face of the cell. What changes is the number n.", "A free film of Hf0.5Zr0.5O2 with faces that come from the fluorite cube's {110}, 8 layers of cations thick, at its crystal's own lattice, with 2 × (H2O taken up) on each face of the cell. What changes is the phase and its face."], "method": "Plane-wave PAW DFT in VASP 6.6.1, with static nuclei and a 600 eV cutoff, on a neutral periodic film of Zr8Hf8O36H8 with 14 Å of vacuum and a dipole correction. It was cut from the crystal's r²SCAN+rVV10 structure (indexed on a cell of 5.107, 5.209 and 5.268 Å at 90.0°, 99.2° and 90.0°), with a face of 5.107 × 7.409 Å at 83.5°. Hf and Zr fill alternate planes, which cross the film. Energies are on a 3×1 k-mesh that is shifted off Γ. Levels are on a 2×2 one with Γ, which can miss a band's edge, and so are HSE06's energies, as differences from r²SCAN+rVV10's. One-shot HSE06 is HSE06's energy and levels on r²SCAN+rVV10's orbitals, without self-consistency. There is no vibrational energy, substrate or electrode. The learned potential PET-MAD, with an electrostatic term of ours, relaxed 1285 arrangements of a face on 1 cut of the crystal, with the inside held, and then 48 whole films. With its steps, r²SCAN+rVV10 relaxed 3 structures, and this is the lowest that keeps the phase. The others ended +0.11 and +0.12 eV from it. No larger cell was searched, and no other phase unless the film fell into it. Every atom was free, with no symmetry. The other functionals' values are single points on that structure and on its crystal's. By our own marks, a film keeps its phase if at most a twentieth of its middle layers' bonds break, as few are new, and as vectors they lie within 0.42 Å of the crystal's on average. A bond that moves by over 1.2 Å counts as broken.", "known_errors": ["r²SCAN+rVV10's adsorption energies of water, with no vibrations, against 10 heats measured on oxides' powders: 39% off on average (our mark is 25%), and 10 are too large in size; the changes between them are 59% off (mark 50%), and 26 of 33 go the right way. This missed our marks.", "r²SCAN+rVV10's adsorption energies of water and ammonia, with no vibrations, against 6 from thermal desorption off single faces of TiO2 and MgO: 24% off on average (our mark is 25%), and 5 are too large in size; the changes between them are 40% off (mark 50%), and 6 of 6 go the right way. This met our marks.", "r²SCAN+rVV10's surface energies with water, against 7 measured on powders: 62% off on average (our mark is 25%), and 0 are too large in size; the changes between them are 92% off (mark 50%), and 13 of 17 go the right way. This missed our marks.", "The crystals' ionisation energies in HSE06, one-shot or self-consistent, against 9 from photoemission on oxides and GaN: 7% off on average (our mark is 10%), and 3 are too large in size; the changes between them are 71% off (mark 50%), and 24 of 27 go the right way. This missed our marks.", "A search with twice the effort, from another seed, found a lower form, by over 0.02 J/m², in 3 of 34 films with an ending or moved ions that keep their phase. The largest gain was 0.09 J/m², or 8% of their mean surface energy.", "The records give the forms so found, but a film with no such start may have missed as much.", "With hydrogen on the faces, the levels depend on which of several nearly tied arrangements is lowest. In 33 of our first 94 watered films with several forms, those within 0.1 eV of each other differed by over 0.5 eV in the vacuum's step, and by up to 1.9 eV, or 30% of an ionisation energy.", "In PBEsol, Quantum ESPRESSO's energies for each area differ from VASP's by 1.1% on average, in 82 of our bare films.", "On average over the 306 of our bare Hf0.5Zr0.5O2 films that had both, one-shot HSE06 differs from self-consistent HSE06 by 0.2% in the energy for each area, +0.05 eV (+0.6%) in the ionisation energy and +0.13 eV (+2.4%) in the gap."], "thickness_at_the_crystal's_density_nm": 1.47, "r²SCAN+rVV10_phase": "Of the 78 bonds that its middle has as cut, it has broken 0, and it has made 0 new. As vectors they lie 0.06 Å from the crystal's. The coordination there is 6.7. So it keeps its phase.", "energies": {"about": "The film's energy over that of its crystal and the gases, for the area of its two faces, so it's their mean. The cell takes up 4 H2O, as free molecules at 0 K.", "surface_energy_J_per_m2": {"r²SCAN+rVV10": 0.269, "r²SCAN": 0.15, "PBEsol": 0.156, "LDA": 0.077, "one-shot HSE06": 0.148, "spread_as_percent_of_the_main_value": 71}, "the_compound's_usual_phase": "monoclinic (P2₁/c)", "the_film's_energy_over_that_phase's_crystal_and_the_gases_meV_per_cation": {"r²SCAN+rVV10": 79.0, "r²SCAN": 43.9, "PBEsol": 45.7, "LDA": 22.5, "one-shot HSE06": 43.3}, "coverage": "5.32 × (H2O taken up) per nm²", "energy_of_the_change_from_the_bare_film_eV": {"for": "each (H2O taken up)", "r²SCAN+rVV10": -1.899, "r²SCAN": -1.779, "PBEsol": -1.646, "LDA": -1.971, "one-shot HSE06": -1.642, "methods_agree_on_the_sign": "yes"}}, "r²SCAN+rVV10_stress": {"about": "The film's stress beyond its crystal's, as the mean of its two faces. It's positive where a face would shrink, and x is along the cell's first axis.", "surface_stress_N_per_m": {"xx": -1.38, "yy": 0.0, "xy": 0.73}}, "levels_eV": {"the_top's_vacuum_over_the_bottom's": {"r²SCAN+rVV10": -0.12, "r²SCAN": -0.12, "PBEsol": -0.12, "LDA": -0.13}, "about_the_edges": "Against the vacuum beside each face. The film's own edges are its last filled and first empty levels, wherever in the film they lie. The crystal's edges are those of the bulk, placed by the mean potential at the middle layers' cations, so they leave out surface states and confinement.", "the_film's_own_edges": {"r²SCAN+rVV10": {"top": {"ionisation_energy": 6.74, "electron_affinity": 2.34}, "bottom": {"ionisation_energy": 6.86, "electron_affinity": 2.47}, "gap": 4.39}, "one-shot HSE06": {"top": {"ionisation_energy": 7.48, "electron_affinity": 1.89}, "bottom": {"ionisation_energy": 7.6, "electron_affinity": 2.02}, "gap": 5.58}}, "the_crystal's_edges": {"r²SCAN+rVV10": {"top": {"ionisation_energy": 6.71, "electron_affinity": 2.44}, "bottom": {"ionisation_energy": 6.83, "electron_affinity": 2.56}, "gap": 4.27}, "one-shot HSE06": {"top": {"ionisation_energy": 7.44, "electron_affinity": 1.99}, "bottom": {"ionisation_energy": 7.56, "electron_affinity": 2.12}, "gap": 5.45}}, "change_in_the_crystal's_ionisation_energy_from_the_bare_film_as_the_faces'_mean": {"r²SCAN+rVV10": 0.46, "one-shot HSE06": 0.46, "methods_agree_on_the_sign": "yes"}}, "r²SCAN+rVV10_structure": {"about": "Coordinations are Hoppe's effective ones, with their weighted bond lengths. An anion's charge is Bader's, with its hydrogens'. A face's anions are those down to 1.2 Å under its outer layer of cations.", "space_group_within_0.05_A": "P1", "its_cut_leaves_two_like_faces": true, "the_crystal": {"coordination": 6.7, "bond_A": 2.134, "bader_charge_e": 2.66, "anions": ["4 O on 3 cations at 2.09 Å, -1.31 e", "4 O on 4 cations at 2.20 Å, -1.36 e"]}, "layers_of_cations_from_the_top": {"coordination": [6.1, 6.7, 6.7, 6.7, 6.7, 6.7, 6.7, 6.1], "bond_A": [2.1, 2.126, 2.132, 2.132, 2.132, 2.132, 2.127, 2.099], "bader_charge_e": [2.67, 2.67, 2.66, 2.66, 2.66, 2.66, 2.67, 2.67]}, "spacings_between_them_A": [1.553, 2.123, 1.561, 2.14, 1.56, 2.127, 1.55], "their_changes_from_the_crystal's_percent": [1.0, -0.9, 1.5, -0.1, 1.4, -0.7, 0.8], "each_face's_anions_and_any_foreign_ones_inside": {"top": ["3 O on 3 cations at 2.09 Å, -1.31 e", "2 OH on 1 cation at 1.99 Å, -0.67 e", "1 OH on 2 cations at 2.13 Å, -0.67 e", "1 OH on 3 cations at 2.27 Å, -0.70 e"], "bottom": ["3 O on 3 cations at 2.09 Å, -1.31 e", "2 OH on 1 cation at 1.99 Å, -0.67 e", "1 OH on 2 cations at 2.14 Å, -0.67 e", "1 OH on 3 cations at 2.26 Å, -0.69 e"]}, "cell_A": [[5.107, 0.0, 0.0], [0.842, 7.361, 0.0], [0.0, 0.0, 31.7]], "fractional_positions": {"H": "0.5394 0.0329 0.7794; 0.6551 0.4665 0.7772; 0.1391 0.5004 0.7374; 0.9833 0.1126 0.7330; 0.9521 0.3907 0.2667; 0.7886 0.0236 0.2614; 0.2744 0.0533 0.2224; 0.3775 0.4591 0.2206", "O": "0.5078 0.9389 0.7599; 0.7041 0.3643 0.7590; 0.2423 0.5011 0.7121; 0.8850 0.1063 0.7071; 0.7617 0.6422 0.6980; 0.4226 0.1574 0.6763; 0.2660 0.8395 0.6734; 0.9150 0.3600 0.6471; 0.8196 0.8889 0.6408; 0.4326 0.4932 0.6376; 0.3303 0.0070 0.5943; 0.9510 0.6198 0.5910; 0.8559 0.1462 0.5845; 0.4955 0.6630 0.5591; 0.3565 0.3411 0.5568; 0.9982 0.8668 0.5299; 0.8949 0.3866 0.5256; 0.5215 0.0006 0.5194; 0.4056 0.5093 0.4785; 0.0370 0.1240 0.4740; 0.9326 0.6482 0.4687; 0.5806 0.1668 0.4416; 0.4406 0.8448 0.4396; 0.0747 0.3691 0.4141; 0.9807 0.8900 0.4086; 0.5967 0.5040 0.4036; 0.4958 0.0164 0.3606; 0.1123 0.6220 0.3585; 0.0157 0.1544 0.3518; 0.6713 0.6684 0.3243; 0.5122 0.3518 0.3227; 0.1721 0.8727 0.3008; 0.0457 0.4001 0.2929; 0.6827 0.0104 0.2860; 0.2226 0.1542 0.2407; 0.4111 0.5600 0.2381", "Hf": "0.5955 0.9047 0.7000; 0.0722 0.6258 0.6551; 0.6753 0.4198 0.5882; 0.1609 0.1311 0.5376; 0.7635 0.9237 0.4701; 0.2397 0.6334 0.4221; 0.8353 0.4242 0.3550; 0.3135 0.1364 0.3028", "Zr": "0.6186 0.3772 0.6968; 0.0970 0.0886 0.6437; 0.6911 0.8784 0.5766; 0.1688 0.5880 0.5288; 0.7699 0.3809 0.4613; 0.2566 0.0919 0.4108; 0.8595 0.8857 0.3437; 0.3366 0.6070 0.2981"}}, "run_times": ["a crystal's r²SCAN+rVV10 relaxation in VASP, with steps from PET-MAD (12 atoms): 255 s on 16 vCPUs (AMD EPYC).", "a search of the faces with the learned potential PET-MAD, 5 runs (48 to 60 atoms): 185 to 1,732 s each on 16 vCPUs (AMD EPYC, Intel Xeon).", "a film's r²SCAN+rVV10 relaxation in VASP, with steps from PET-MAD, 4 runs (48 to 60 atoms): 394 to 996 s each on 16 vCPUs (AMD EPYC).", "relaxations with the learned potential PET-MAD, 3 runs (48 to 60 atoms): 29 to 35 s each on 8 vCPUs (AMD EPYC, Intel Xeon).", "a film's single points in VASP, in r²SCAN+rVV10, r²SCAN, PBEsol and the LDA, with Bader's charges by critic2, 2 runs (48 to 60 atoms): 848 to 1,257 s each on 16 vCPUs (AMD EPYC).", "a film's one-shot HSE06 single point in VASP, after one in r²SCAN+rVV10, 2 runs (48 to 60 atoms): 749 to 1,120 s each on 16 vCPUs (AMD EPYC).", "a crystal's single points in VASP, in r²SCAN+rVV10, r²SCAN, PBEsol and the LDA, with Bader's charges by critic2 (12 atoms): 194 s on 8 vCPUs (Intel Xeon).", "a crystal's one-shot HSE06 single point in VASP, after one in r²SCAN+rVV10, 2 runs (12 atoms): 210 to 284 s each on 8 vCPUs (AMD EPYC).", "a crystal's single points in VASP, in r²SCAN+rVV10, r²SCAN, PBEsol and the LDA, with Bader's charges by critic2 (12 atoms): 322 s on 16 vCPUs (AMD EPYC).", "a film's HSE06 single point in VASP, after one in r²SCAN+rVV10 (48 atoms): 6,863 s on 32 vCPUs (AMD EPYC).", "a crystal's HSE06 single point in VASP, after one in r²SCAN+rVV10 (12 atoms): 754 s on 32 vCPUs (Intel Xeon).", "a molecule's r²SCAN+rVV10 relaxation in VASP, and its single points in the other functionals (3 atoms): 457 s on 16 vCPUs (AMD EPYC)."]}